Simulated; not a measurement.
{"formula": "La2AsBr2", "space_group": "P-3m1", "property": "plasma frequency and Fermi velocity", "method": {"name": "r²SCAN+rVV10", "program": "The DFT code and BoltzTraP2 26.3.1", "known_error": "In our tests on 28 metals, its plasma frequencies missed the measured ones by 13% in the median and were mostly too high, most of all in the magnets Fe and FeSn, at 1.7 and 2.6 times the measured."}, "notes": ["BoltzTraP2 interpolated the bands from 362 irreducible k-points. The sums over the Fermi surface are at 300 K, without spin–orbit coupling. The plasma frequency is Drude's, unscreened. All electrons are taken to have one mean free path λ, which isn't calculated. Correlations that make electrons heavier are left out."], "structure": {"cell": {"a": 4.317, "c": 10.024}, "sites": [["La", "2d", "1/3", "2/3", 0.1683], ["As", "1a", 0, 0, 0], ["Br", "2d", "1/3", "2/3", 0.6496]], "relaxed_in": "r²SCAN+rVV10", "starting_structure": "a calculated one, made by putting other elements into a structure from the Materials Project or the Crystallography Open Database and relaxing it with the learned potential PET-OMat"}, "values": {"plasma_frequency_eV": 2.85, "rms_fermi_velocity_1e5_m_per_s": 5.48, "resistivity_times_mean_free_path_1e-16_ohm_m2": 33.5, "lowest_plasma_frequency_eV": 0.54, "highest_plasma_frequency_eV": 3.47, "resistivity_times_mean_free_path_along_best_axis_1e-16_ohm_m2": 22.6, "resistivity_times_mean_free_path_along_worst_axis_1e-16_ohm_m2": 941}, "ground_state": {"method": "r²SCAN+rVV10", "program": "dft", "energy_above_hull_meV_per_atom": 0, "magnetic_order": "none"}, "notes_on_the_results": {"notes": ["The plasma frequency is 3.47 eV in the ab plane and 0.54 along c, with a root mean square of 2.85. On their own k-mesh, these sums have 0.34 states per eV and atom at the Fermi level.", "The resistivity times λ is 22.6 × 10⁻¹⁶ Ω m² in the ab plane and 941 along c, with a harmonic mean of 33.5."]}, "run_times": {"this_property": ["r²SCAN+rVV10 single point with band energies (5 atoms, 324 k-points, bands at 68 k-points): 14 s on 4 vCPUs (Intel Xeon).", "r²SCAN+rVV10 single point with band energies, 4 runs (5 atoms, 324 k-points): from 4 s (bands at 320 k-points) to 9 s (bands at 362 k-points) on 16 vCPUs, summing to 23 s.", "BoltzTraP2, band interpolation and Boltzmann transport, 3 runs (5 atoms, 2 bands): from 4 s (68 irreducible k-points) to 4 s (362 irreducible k-points) on 4 vCPUs (AMD EPYC), summing to 12 s.", "Together these used 7.9 vCPU-minutes."]}}